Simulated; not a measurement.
{"formula": "ZrTiZn6", "space_group": "P-6m2", "property": "relaxed structure and formation energy", "method": {"name": "r²SCAN", "program": "dft", "known_error": "On alloys and other crystals with few anions or none in our tests, it missed measured formation enthalpies by 0.05 eV per atom and volumes by 1.5% on average. Its competing phases and elements may have used any of our builds. Put on one zero, their energies agreed within 0.13 meV per atom in nine of ten, but about one magnetic run in fifty ended in another state."}, "notes": ["A learned potential took the relaxation's first steps, and DFT finished it. No distortion of lower symmetry was looked for, except any that an order of spins or orbitals brings, so the crystal may be unstable against one.", "The hull is built from a list of measured and predicted phases of these elements, in the same method. Most of those were relaxed by a learned potential and then loosely by DFT, which in a few left the potential's cell as it was.", "In our tests the cohesive energies of 22 transition metals missed by 0.4 eV per atom on average, and a compound carries its elements' errors in proportion.", "The states at the Fermi level are averaged over about 0.1 eV.", "A label such as Zn1 counts that element's sites, in the structure's order.", "The formation energy is relative to ω-Zr (lower in r²SCAN than its usual form), ω-Ti (lower in r²SCAN than its usual form) and hcp Zn.", "Our list of phases has no other structure of this formula, so none was compared."], "values": {"formation_energy_eV_per_atom": -0.251, "energy_above_hull_meV_per_atom": 36, "cohesive_energy_eV_per_atom": 2.65, "band_gap_eV": 0.0, "states_at_fermi_level_per_eV_per_atom": 0.53, "unenhanced_sommerfeld_coefficient_mJ_per_K2_per_mol_of_atoms": 1.26, "density_g_per_cm3": 7.22, "volume_Å3_per_atom": 15.27, "magnetic_order": "none", "dimensions_of_bonding": 3, "is_polar": false, "nearest_neighbours_Å": {"Zn–Zn": 2.68, "Ti–Zn": 2.73, "Zr–Zn": 2.78}, "neighbours": {"Zr": "12 Zn (6 at 2.78 and 6 at 2.86 Å) [anticuboctahedron]", "Ti": "12 Zn (6 at 2.73 and 6 at 2.86 Å) [anticuboctahedron]", "Zn1": "8 Zn (4 at 2.68, 2 at 2.82 and 2 at 2.90 Å), 2 Ti at 2.73 Å and 2 Zr at 2.86 Å [anticuboctahedron]", "Zn2": "8 Zn (4 at 2.68, 2 at 2.69 and 2 at 3.03 Å), 2 Zr at 2.78 Å and 2 Ti at 2.86 Å [anticuboctahedron]"}, "shortest_distances_of_other_pairs_Å": {"Zr–Ti": 3.94}, "lowest_mixture_of_other_formulas": [{"formula": "ZrZn4", "space_group": "Fm-3m", "share_of_atoms": 0.625, "formation_energy_eV_per_atom": -0.284, "structure_is_by_analogy": true}, {"formula": "TiZn2", "space_group": "P6_3/mmc", "share_of_atoms": 0.375, "formation_energy_eV_per_atom": -0.29, "structure_is_from": "the Materials Project"}], "energy_above_that_mixture_meV_per_atom": 36}, "structure": {"cell": {"a": 5.722, "c": 4.309}, "sites": [["Zr", "1a", 0, 0, 0], ["Ti", "1d", "1/3", "2/3", 0.5], ["Zn", "3j", 0.5024, 0.4976, 0], ["Zn", "3k", 0.8232, 0.1768, 0.5]], "relaxed_in": "r²SCAN", "before_relaxation": {"source": "a calculated one from the Alexandria database", "space_group": "P-6m2", "cell": {"a": 5.775, "c": 4.369}, "sites": [["Zr", "1a", 0, 0, 0], ["Ti", "1d", "1/3", "2/3", 0.5], ["Zn", "3j", 0.5009, 0.4991, 0], ["Zn", "3k", 0.8248, 0.1752, 0.5]]}}, "notes_on_the_results": {"notes": ["The relaxed crystal is itself among the listed phases, one from Alexandria.", "No lower state came from starting with parallel or opposed spins."]}, "run_times": {"relaxation_and_ground_state": ["The learned potential PET-MAD, first guess at the structure, which DFT may not use (8 atoms): 15 s on 4 vCPUs (AMD EPYC).", "r²SCAN single point, 7 runs: from 10 s (8 atoms, 96 k-points, spin-polarised) to 29 s (16 atoms, 144 k-points, spin-polarised, light settings) on 4 vCPUs (AMD EPYC), summing to 2.2 min.", "r²SCAN single point, 2 runs (16 atoms, 144 k-points, spin-polarised, light settings): 17 to 18 s each on 16 vCPUs (AMD EPYC).", "r²SCAN relaxation (8 atoms, 441 k-points, 5 steps): 16 s on 4 vCPUs (AMD EPYC).", "r²SCAN single point with band energies (8 atoms, 441 k-points, bands at 166 k-points): 21 s on 4 vCPUs (AMD EPYC).", "Together these used 21 vCPU-minutes."]}}